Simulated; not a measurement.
{"formula": "Li3N", "space_group": "P6_3/mmc", "property": "refractive index and optical absorption", "method": {"name": "r²SCAN by independent particles, moved to HSE06's gap, without excitons, local fields, phonons or spin–orbit coupling", "program": "dft", "known_error": "In our tests on 54 crystals with direct gaps over 1.2 eV, it missed the refractive index measured below the gap by 3% on average, while Abbe numbers were about a quarter too high, and absorption near the edge was often only half the measured."}, "notes": ["The onsets share the error of HSE06's gap. In our tests on 150 semiconductors to which it gave 1 to 4 eV, HSE06 missed the measured gap by 0.3 eV on average, and was up to about 1 eV too narrow in ionic ones.", "The remaining notes are on the crystal's structure and ground state.", "A real form can lie above another if it is made at high pressure or temperature. DFT can also misrank two forms, as r²SCAN puts rutile above anatase, and hcp Co above bcc.", "The gap in r²SCAN is typically 20 to 30% too narrow, by our tests."], "caution": "Some of these results are doubtful; see the notes after them.", "structure": {"cell": {"a": 3.523, "c": 6.267}, "sites": [["Li", "2b", 0, 0, 0.25], ["Li", "4f", "1/3", "2/3", 0.5773], ["N", "2c", "1/3", "2/3", 0.25]], "relaxed_in": "r²SCAN", "starting_structure": "a calculated one from the Materials Project"}, "values": {"refractive_index_at_long_wavelengths": 2.13, "electronic_permittivity": 4.53, "refractive_index_at_589_nm": 2.24, "refractive_index_at_589_nm_by_polarisation": {"across c": 2.18, "along c": 2.36}, "birefringence_at_long_wavelengths": 0.132, "birefringence_at_589_nm": 0.175, "abbe_number": null, "onset_of_direct_absorption_at_1_per_μm_eV": 3.34, "onset_above_band_gap_eV": 1.06, "onset_of_direct_absorption_at_10_per_μm_eV": 3.67, "direct_absorption_at_589_nm_per_μm": 0, "efficiency_of_an_ideal_solar_cell_0.5_μm_thick_by_direct_absorption_percent": 1.3}, "measured": ["Measured on Li3N (P6/mmm): refractive index 2.12 (at 589 nm, only one index listed).", "Measured on Li3N (P6/mmm): refractive index 2.12 (at 589 nm)."], "ground_state": {"method": "r²SCAN", "program": "dft", "energy_above_hull_meV_per_atom": 8, "magnetic_order": "none"}, "notes_on_the_results": {"notes": ["Every transition is moved up by 0.57 eV, which makes the least direct gap 3.33 eV, as in HSE06. The band gap in HSE06 is 2.28 eV, and without phonons nothing is absorbed between the two.", "The transition across r²SCAN's least direct gap, at K, is allowed: its Kane energy 2|p|²/m is 2.59 eV, as a mean over polarisations (0.00 across c and 7.8 along c).", "Some polarisation reaches 1 per μm at 3.33 eV, and at 3.63 eV all of them do, a spread of 0.29 eV. By axis, it is first reached at 3.63 eV across c and 3.33 eV along c.", "Up to 10 eV, the mean ε₂, smoothed, has peaks of 8.2 at 6.0 eV and 6.1 at 8.9 eV.", "The mean index rises by 0.0962 from 656 to 486 nm, for an Abbe number of 12.9, which doesn't count, since with phonons the crystal would absorb some of that light across its indirect gap.", "Sunlight (AM1.5G) offers 9.3 mA/cm² above the band gap of 2.28 eV, of which a film 500 nm thick on a mirror, with no reflection at its front, absorbs 0.7 by direct transitions. With only the radiative loss of a perfect absorber with that gap, a film's efficiency would be 1.3%. With so indirect a gap a real film also absorbs with a phonon's help, as silicon does, and could be far more efficient.", "The remaining notes are on the crystal's structure and ground state.", "The crystal lies 8 meV per atom above another structure of this formula, a measured one (COD 4311893) in space group P6/mmm."]}, "run_times": {"this_property": ["HSE06 single point with band energies (8 atoms, 196 k-points, bands at 1 k-point): 8 s on 16 vCPUs (AMD EPYC).", "r²SCAN single point with independent-particle optics, 2 runs (8 atoms, 320 k-points): 5 s (1 k-point for the optics, 12 empty bands) and 22 s (19 empty bands) on 4 vCPUs (AMD EPYC).", "Together these used 3.9 vCPU-minutes."]}}